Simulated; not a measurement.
{"formula": "Ba2PdS3", "space_group": "Immm", "property": "electric field gradients and quadrupole couplings", "method": {"name": "r²SCAN+rVV10", "program": "dft", "known_error": "In our tests on 74 crystals, 83 quadrupole couplings of various elements lay typically 10% from the measured ones, and within 25% four times in five, though small ones can be far off."}, "notes": ["The gradients are for atoms at rest. Vzz is the tensor's principal value of largest size. A coupling is the size of eQVzz/h, for the isotope's tabulated quadrupole moment Q (Stone, IAEA, INDC(NDS)-0833, 2021). A site's number counts its element's sites in the structure's order."], "caution": "Some of these results are doubtful; see the notes after them.", "structure": {"cell": {"a": 4.353, "b": 4.744, "c": 15.554}, "sites": [["Ba", "4i", 0, 0, 0.3553], ["Pd", "2a", 0, 0, 0], ["S", "2d", 0.5, 0, 0.5], ["S", "4i", 0, 0, 0.1541]], "relaxed_in": "r²SCAN+rVV10", "starting_structure": "a calculated one from the Open Quantum Materials Database"}, "values": {"sites": {"Ba": {"Vzz_1e21_V_per_m2": -4.11, "asymmetry": 0.86, "isotope": "137Ba", "quadrupole_coupling_size_MHz": 23.5, "highest_NQR_line_MHz": 13.1}, "Pd": {"Vzz_1e21_V_per_m2": null}, "S1": {"Vzz_1e21_V_per_m2": 18.4, "asymmetry": 0.43, "Vzz_axis": "along b (towards a neighbouring Pd)", "isotope": "33S", "quadrupole_coupling_size_MHz": 30.8, "highest_NQR_line_MHz": 15.9}, "S2": {"Vzz_1e21_V_per_m2": 11.0, "asymmetry": 0.15, "Vzz_axis": "along c (towards a neighbouring Pd)", "isotope": "33S", "quadrupole_coupling_size_MHz": 18.5, "highest_NQR_line_MHz": 9.3}}}, "ground_state": {"method": "r²SCAN+rVV10", "program": "dft", "energy_above_hull_meV_per_atom": 51, "magnetic_order": "none"}, "notes_on_the_results": {"notes": ["In 10²¹ V/m², Vzz comes out as −8.17 (asymmetry 0.93) at Pd. That isn't given as a value, since it's what is left of large parts that cancel, on which our codes have disagreed.", "By Löwdin's projections, S1's p orbital along the axis of Vzz holds 1.31 electrons, and the two across it 1.68 each on average; S2's p orbital along the axis of Vzz holds 1.42 electrons, and the two across it 1.66 each on average. These counts move charge from anions to cations, so they compare only between sites with like neighbours, and to about 0.03 electron. They can explain a change of tens of percent in a gradient, but no smaller one.", "At Ba, a coarser mesh of k-points may change the gradient by up to a quarter, or by 0.04 × 10²¹ V/m² where it is small.", "Where the asymmetry is near 1, Vzz's sign and axis say little."]}, "run_times": {"this_property": ["r²SCAN+rVV10 single point with electric field gradients, 2 runs (6 atoms): 6 s (1,125 k-points) and 13 s (2,688 k-points) on 16 vCPUs (AMD EPYC).", "r²SCAN+rVV10 single point (6 atoms, 576 k-points): 26 s on 4 vCPUs (AMD EPYC).", "Together these used 6.8 vCPU-minutes."]}}